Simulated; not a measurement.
{"formula": "ScAuGa", "space_group": "P-6m2", "property": "orbital make-up of the electronic states", "method": {"name": "r²SCAN, with Löwdin's projections of the states", "program": "our DFT code", "known_error": "In our tests on 61 crystals, our DFT code and VASP agreed within 0.05 eV on a centre and 1 point on a share nine times in ten, but another choice of orbitals often changes a share by 10 to 60% of itself, and typically moves a centre by 0.1 eV, or by 0.3 for an early metal's d and 0.7 for a metal's p."}, "notes": ["Our DFT code projects the states on free atoms' orbitals, made orthogonal by Löwdin's method, and our own script averages over energy, so counts and shares are approximate.", "A shell's centre is the mean energy of the middle 80% of its filled states, over all its element's atoms, and its marks are the means around their 10% and 90% points. Its count includes its share of the bonds, so a formally empty shell has one too.", "Energies are from the Fermi level, and states are counted down to −12 eV, or −17 for Sc 3d, Ga 4s and Ga 4p. A shell may have gaps between its marks, so its centre is a mean and needn't be a level. Weight in a distant band can pull a mark far out, and the centre too.", "Densities of states are of both spins, and are converged to about 5%, except beside narrow peaks and in dips. Those at the Fermi level are averaged over about 0.1 eV, so beside a steep edge they take in its tail.", "The rest of the states lies in shells that aren't named, such as most elements' outer s, or in no orbital, as between the atoms. Most metals' empty p shells aren't projected on, so their neighbours' counts and shares take in part of that weight.", "The d shell of Sc is wide enough to take in part of the neighbours' states, so its weight in the filled states and at the Fermi level can be too high.", "These states are calculated without spin–orbit coupling, which would split Au 5d."], "values": {"filled_shells": {"Sc 3d": {"electrons_per_atom": 1.8, "centre_eV": -2.23, "lower_mark_eV": -6.3, "upper_mark_eV": -0.3}, "Au 5d": {"electrons_per_atom": 9.5, "centre_eV": -5.31, "lower_mark_eV": -6.2, "upper_mark_eV": -3.9}, "Ga 4s": {"electrons_per_atom": 1.3, "centre_eV": -6.88, "lower_mark_eV": -9.2, "upper_mark_eV": -2.5}, "Ga 4p": {"electrons_per_atom": 2.7, "centre_eV": -2.96, "lower_mark_eV": -6.7, "upper_mark_eV": -0.7}}, "states_at_the_fermi_level_per_eV_per_atom": 0.3, "mean_states_per_eV_per_atom_in_ranges_from_the_fermi_level": {"−1.5 to 0 eV": 0.54, "−0.3 to 0 eV": 0.29, "0 to 0.3 eV": 0.45, "0 to 1.5 eV": 0.52}, "shares_at_the_fermi_level_percent": {"Sc 3d": 63, "Ga 4p": 15, "Au 5d": 5, "Ga 4s": 2, "the rest": 16}, "states_at_the_fermi_level_per_eV_per_atom_of_its_element": {"Sc 3d": 0.56, "Au 5d": 0.049, "Ga 4s": 0.017, "Ga 4p": 0.13}}, "structure": {"cell": {"a": 4.393, "c": 6.575}, "sites": [["Sc", "1a", 0, 0, 0], ["Sc", "1b", 0, 0, 0.5], ["Au", "2h", "1/3", "2/3", 0.2355], ["Ga", "2i", "2/3", "1/3", 0.2867]], "relaxed_in": "r²SCAN", "starting_structure": "a calculated one, made by putting other elements into a structure from the Materials Project or the Crystallography Open Database and relaxing it with the learned potential PET-OMat"}, "ground_state": {"method": "r²SCAN", "program": "our DFT code", "energy_above_hull_meV_per_atom": 0, "magnetic_order": "none"}, "notes_on_the_results": {"notes": ["Within 1.5 eV of the Fermi level the density of states, per eV and atom and averaged over about 0.1 eV, is highest (0.74) at −1.40 eV. It stays above half of that from −1.73 to −0.33 eV, which reaches beyond those 1.5 eV. Within 1.5 eV of the Fermi level it is lowest (0.29) at −0.10 eV."]}, "run_times": {"this_property": ["Our DFT code, r²SCAN single point with density of states (6 atoms, 486 k-points, 2,890-point k-mesh for the density of states): 46 s on 4 vCPUs (AMD EPYC)."]}}